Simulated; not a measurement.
{"material": "amorphous Si₈₆Y₁₄ oxynitride with 72% N", "family": "silicate glasses and oxynitrides", "design": {"base": "Si", "second": "Y", "second_percent": 14, "third": null, "third_percent": 0, "fourth": null, "fourth_percent": 0, "nitrogen": 72}, "nominal_atomic_percent": {"N": 42.24, "O": 16.43, "Si": 35.55, "Y": 5.79}, "method": "One cell of this glass, which learned potentials quenched from the melt and DFT then relaxed. One cell's values scatter about the glass's. Springs kept the hot anions from pairing. So fast a quench leaves more disorder than a real glass has, and the composition may really crystallise or unmix. VASP then calculated the cells in r²SCAN+rVV10 at one k-point, without spin. A cell counts as relaxed if no force is over 0.15 eV/Å. A learned potential proposes how the ions follow a strain or a field, and directions in which it slides are pinned. That can leave one cell's modulus a fifth too high. The moduli are Voigt's averages, an upper bound. Neighbours are counted within 1.32 times the cation's usual distance to its three nearest anions, and their means are over the cations. The mean bond length averages each kind of bond's median. The formation energy is from the elements' crystals and molecules, whose runs had their own cutoff and k-meshes, with no correction. The electrons' responses are plain r²SCAN's. The spectrum is of independent electrons on a finer mesh, with the empty bands raised by HSE06's shift. Tauc's line is fitted where α is 30,000 to 200,000 per cm, and no gap is given where it ends well below the cells' lowest transitions. The index is at 633 nm, from ε∞ in a finite field, with that spectrum's dispersion.", "check_against_measurements": {"summary": "Against measurements on dense films and bulk glasses of oxides and oxynitrides, this method's mean error, and its root-mean-square error in a change, were: density 1% low and 5% (45 cases); Young's modulus 18% low and 21% (29 cases); index 1% high and 3% (34 cases); dielectric constant κ 3% low and 37% (76 cases); Tauc gap 13% low and 23% (31 cases, and 1 with no value). Over amorphous materials of all sorts, they were 1% high and 2% for 50 bond lengths, and 1% high and 13% for 53 coordination numbers. No formation energy or thermal conductivity was compared.", "properties": {"density": {"bar": "met", "least_change_taken_as_resolved": "12%"}, "Young's modulus": {"bar": "missed, with an error in a change of 21% (23% among films), against a bar of 11% and 64% for predicting no change", "least_change_taken_as_resolved": "26%"}, "refractive index": {"bar": "missed, with an error in a change of 4.1% among films, against a bar of 3.5% and 19% for predicting no change", "least_change_taken_as_resolved": "7%"}, "dielectric constant κ": {"bar": "missed, with an error in a change of 37% (45% among films), against a bar of 15% and 90% for predicting no change", "least_change_taken_as_resolved": "45%"}, "Tauc gap": {"bar": "missed, with an error in a change of 23%, against a bar of 9% and 39% for predicting no change", "least_change_taken_as_resolved": "26%"}, "mean bond length": {"bar": "missed, with an error in a change of 2.7% among films, against a bar of 2% and 22% for predicting no change", "least_change_taken_as_resolved": "4%"}, "mean coordination number": {"bar": "missed, with an error in a change of 13% (15% among films), against a bar of 10% and 69% for predicting no change", "least_change_taken_as_resolved": "17%"}}}, "atoms_in_the_cell": {"N": 44, "O": 17, "Si": 37, "Y": 6}, "density_g_per_cm3": 3.389, "youngs_modulus_gpa": 184.663, "mean_coordination": 4.326, "mean_bond_length_angstrom": 1.865, "formation_energy_ev_per_atom": -1.659, "bulk_modulus_gpa": 141.076, "shear_modulus_gpa": 72.03, "failures": [], "structure_from_the_learned_potential": {"cubic_cell_side_angstrom": 10.649, "positions_angstrom": {"N": [[7.827, 5.463, 6.571], [5.631, 5.268, 10.341], [4.927, 5.464, 7.342], [1.455, 5.666, 9.476], [7.22, 0.813, 4.764], [8.934, 1.848, 9.567], [8.555, 7.191, 2.216], [7.216, 5.288, 3.883], [6.042, 3.384, 5.811], [9.785, 4.728, 3.299], [8.181, 4.778, 0.79], [6.699, 8.072, 0.21], [10.387, 2.718, 1.08], [10.045, 0.789, 5.53], [6.757, 9.477, 6.946], [3.482, 2.167, 8.856], [8.628, 3.084, 4.982], [0.545, 8.896, 6.21], [4.728, 4.348, 2.016], [6.238, 1.023, 8.912], [8.015, 1.363, 7.252], [2.053, 1.254, 0.661], [6.64, 9.26, 2.975], [4.28, 10.372, 10.229], [2.742, 7.541, 8.094], [10.569, 4.592, 6.2], [9.394, 6.955, 4.973], [10.294, 10.551, 0.415], [8.313, 9.704, 9.135], [4.635, 5.518, 4.563], [10.517, 6.754, 7.618], [9.272, 7.118, 10.068], [4.041, 10.488, 7.317], [2.051, 5.142, 3.711], [0.872, 8.559, 3.489], [0.833, 2.899, 4.283], [1.75, 0.811, 5.855], [3.692, 6.58, 0.198], [3.098, 3.754, 5.982], [5.75, 6.786, 2.11], [4.578, 1.227, 1.689], [4.896, 7.909, 6.138], [7.105, 3.938, 8.771], [8.88, 9.376, 4.312]], "O": [[0.054, 0.105, 8.225], [2.793, 9.682, 1.966], [5.945, 2.63, 3.37], [3.34, 7.565, 3.414], [6.722, 2.72, 0.563], [2.878, 3.818, 0.279], [0.954, 2.729, 9.363], [3.242, 9.78, 4.633], [9.84, 4.498, 9.296], [1.56, 8.258, 10.374], [3.189, 2.689, 3.405], [7.061, 6.963, 8.514], [0.01, 6.147, 1.178], [8.082, 0.773, 2.229], [0.557, 0.717, 2.926], [2.515, 6.675, 5.915], [4.512, 1.266, 5.184]], "Si": [[2.404, 7.05, 9.779], [5.416, 6.86, 0.411], [5.136, 9.297, 6.935], [1.305, 7.595, 7.043], [2.38, 3.655, 4.45], [10.487, 6.059, 9.231], [0.422, 10.587, 6.649], [3.354, 0.297, 5.76], [3.414, 0.22, 0.966], [0.452, 1.124, 1.295], [10.184, 3.886, 4.734], [7.319, 10.611, 7.996], [7.808, 10.397, 3.481], [7.87, 8.006, 9.544], [5.59, 5.437, 3.118], [2.436, 2.38, 10.103], [10.293, 8.532, 4.645], [4.537, 2.673, 2.484], [3.927, 6.889, 7.005], [10.086, 3.029, 10.052], [3.089, 6.262, 4.296], [8.802, 6.066, 3.542], [9.572, 5.939, 6.409], [6.977, 7.972, 1.991], [7.422, 4.297, 5.335], [4.645, 4.415, 5.954], [5.926, 1.909, 4.843], [2.516, 8.968, 3.418], [7.511, 2.289, 8.599], [0.687, 1.239, 4.488], [4.395, 0.756, 8.877], [6.66, 5.442, 7.927], [4.128, 4.87, 0.475], [9.053, 6.18, 0.876], [6.93, 4.173, 10.506], [9.654, 0.175, 9.54], [8.521, 1.477, 5.668]], "Y": [[8.285, 3.022, 2.295], [1.026, 4.467, 1.918], [6.357, 0.463, 0.612], [7.164, 8.079, 5.189], [0.223, 8.519, 1.278], [1.648, 4.067, 7.667]]}}, "structure_relaxed_by_dft": {"cubic_cell_side_angstrom": 10.644, "positions_angstrom": {"N": [[7.822, 5.459, 6.563], [5.632, 5.263, 10.352], [4.93, 5.445, 7.342], [1.433, 5.662, 9.552], [7.216, 0.804, 4.772], [8.937, 1.855, 9.551], [8.527, 7.206, 2.23], [7.21, 5.291, 3.882], [6.037, 3.377, 5.806], [9.792, 4.746, 3.289], [8.187, 4.795, 0.794], [6.69, 8.063, 0.203], [10.391, 2.735, 1.077], [10.04, 0.782, 5.517], [6.756, 9.476, 6.928], [3.486, 2.151, 8.834], [8.623, 3.081, 4.955], [0.538, 8.888, 6.222], [4.728, 4.335, 2.018], [6.234, 1.023, 8.901], [8.008, 1.381, 7.242], [2.056, 1.248, 0.649], [6.619, 9.307, 2.925], [4.284, 10.352, 10.226], [2.732, 7.495, 8.099], [10.558, 4.582, 6.185], [9.392, 6.946, 4.981], [10.282, 10.559, 0.412], [8.308, 9.698, 9.118], [4.627, 5.509, 4.566], [10.514, 6.736, 7.626], [9.258, 7.124, 10.058], [4.037, 10.461, 7.322], [2.06, 5.125, 3.679], [0.88, 8.551, 3.515], [0.828, 2.885, 4.272], [1.756, 0.795, 5.85], [3.688, 6.576, 0.2], [3.078, 3.755, 5.975], [5.741, 6.791, 2.12], [4.575, 1.207, 1.702], [4.898, 7.882, 6.154], [7.105, 3.942, 8.766], [8.859, 9.346, 4.309]], "O": [[0.059, 0.116, 8.215], [2.767, 9.672, 1.966], [5.956, 2.625, 3.365], [3.345, 7.554, 3.407], [6.736, 2.721, 0.564], [2.893, 3.803, 0.262], [0.956, 2.732, 9.351], [3.27, 9.765, 4.633], [9.83, 4.498, 9.284], [1.55, 8.279, 10.356], [3.198, 2.664, 3.412], [7.055, 6.96, 8.499], [10.642, 6.217, 1.212], [8.107, 0.795, 2.248], [0.561, 0.707, 2.912], [2.506, 6.675, 5.897], [4.513, 1.265, 5.19]], "Si": [[2.391, 7.047, 9.799], [5.41, 6.856, 0.42], [5.137, 9.276, 6.938], [1.304, 7.588, 7.051], [2.372, 3.64, 4.43], [10.472, 6.06, 9.243], [0.427, 10.58, 6.64], [3.363, 0.288, 5.769], [3.41, 0.208, 0.964], [0.451, 1.14, 1.286], [10.185, 3.883, 4.712], [7.316, 10.611, 7.979], [7.801, 10.397, 3.487], [7.859, 8.01, 9.528], [5.584, 5.434, 3.121], [2.441, 2.366, 10.081], [10.282, 8.523, 4.657], [4.538, 2.658, 2.483], [3.919, 6.863, 7.008], [10.081, 3.031, 10.044], [3.078, 6.25, 4.286], [8.801, 6.071, 3.539], [9.566, 5.927, 6.416], [6.956, 7.986, 1.989], [7.413, 4.288, 5.327], [4.631, 4.397, 5.954], [5.925, 1.903, 4.843], [2.525, 8.959, 3.427], [7.507, 2.291, 8.599], [0.694, 1.226, 4.479], [4.406, 0.743, 8.871], [6.655, 5.435, 7.916], [4.13, 4.863, 0.476], [9.035, 6.214, 0.883], [6.941, 4.18, 10.501], [9.647, 0.182, 9.527], [8.517, 1.478, 5.661]], "Y": [[8.262, 3.041, 2.304], [1.038, 4.523, 1.852], [6.362, 0.456, 0.635], [7.154, 8.03, 5.2], [0.246, 8.56, 1.297], [1.623, 4.078, 7.657]]}}, "run_times": ["melt and quench on the learned potential PET-MAD-S 1.6 (with VASP's single points, to correct its pressure), 6 runs (99 to 104 atoms): 2,997 to 3,260 s each on 4 vCPUs (Intel Xeon).", "r²SCAN+rVV10 relaxation in VASP, 6 runs (99 to 104 atoms): 196 to 952 s each on 16 vCPUs (AMD EPYC, Intel Xeon).", "r²SCAN response to a field in VASP, 4 runs (99 to 104 atoms): 633 to 1,052 s each on 16 vCPUs (AMD EPYC, Intel Xeon).", "r²SCAN+rVV10 force constants in VASP, 4 runs (99 to 104 atoms): 366 to 464 s each on 16 vCPUs (Intel Xeon).", "r²SCAN+rVV10 elastic constants in VASP, 6 runs (99 to 104 atoms): 544 to 684 s each on 16 vCPUs (AMD EPYC, Intel Xeon).", "HSE06 levels in VASP, 4 runs (99 to 104 atoms): 101 to 202 s each on 16 vCPUs (AMD EPYC, Intel Xeon).", "r²SCAN optical spectrum in VASP, 4 runs (99 to 104 atoms): 432 to 822 s each on 16 vCPUs (AMD EPYC, Intel Xeon)."]}